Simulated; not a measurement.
{"formula": "V2P2O7", "space_group": "C2/m", "property": "effective masses", "method": {"name": "r²SCAN+U without spin–orbit coupling or phonons, as the bare bands' conductivity masses, averaged over each edge's carriers at 300 K", "program": "The DFT code and BoltzTraP2 26.3.1"}, "notes": ["A carrier's mass is the harmonic mean over directions.", "The distance to the next band is the least at one k-point, among the states within 0.1 eV of the edge.", "The moments are held in their order, which a real crystal may have lost at 300 K. Another order, even of nearly the same energy, can halve or double a heavy mass.", "Values are capped at 50 mₑ. A heavier mass is only rough, and the interpolation's noise can make it far too light.", "These masses can depend strongly on the U, and with the same U two codes differed by a quarter in one of our tests. Real carriers in such a crystal may hop as small polarons, which are left out.", "The remaining notes are on the crystal's structure and ground state.", "In our tests on oxides, the gap in r²SCAN with a U missed measured ones by 0.5 eV on average, and was about as often too wide as too narrow.", "r²SCAN+U can choose the wrong magnetic order, or give one to a crystal that really has none."], "caution": "Some of these results are doubtful; see the notes after them.", "structure": {"cell": {"a": 6.56, "b": 8.458, "c": 4.532, "beta": 100.98}, "sites": [["V", "4g", 0, 0.3149, 0], ["P", "4i", 0.2193, 0, 0.4102], ["O", "2c", 0, 0, 0.5], ["O", "4i", 0.3698, 0, 0.711], ["O", "8j", 0.2316, 0.1503, 0.229]], "relaxed_in": "r²SCAN+U (U = 1 eV on V)", "starting_structure": "a calculated one from the Alexandria database"}, "values": {"electron_mass_mₑ": 0.62, "electron_masses_by_direction_mₑ": {"at 5° from [10−1]": 0.44, "along b": 0.72, "at 26° from the normal to the ab plane": 0.85}, "electron_density_of_states_mass_mₑ": 0.6, "effective_density_of_conduction_states_at_300_K_per_cm3": 1.2e+19, "distance_to_the_next_conduction_band_of_its_spin_eV": 0.28, "hole_mass_mₑ": 26, "hole_masses_by_direction_mₑ": {"at 22° from the normal to the ab plane": 13, "along b": 43, "at 8° from [10−1]": "over 50"}, "hole_density_of_states_mass_mₑ": 25, "effective_density_of_valence_states_at_300_K_per_cm3": 3.1e+21, "distance_to_the_next_valence_band_of_its_spin_eV": 0.0}, "ground_state": {"method": "r²SCAN+U", "program": "dft", "energy_above_hull_meV_per_atom": 23, "magnetic_order": "antiferromagnetic"}, "notes_on_the_results": {"notes": ["Holes: 12.6 mₑ at 22° from the normal to the ab plane, 42.9 along b and 76 at 8° from [10−1], with a harmonic mean of 25.9. Their density-of-states mass, with all bands and valleys, is 24.8 mₑ. At the edge's own wavevector, the next band of its spin lies 0.10 eV lower. Among the states within 0.1 eV of the edge, that vertical distance falls to zero.", "The magnetic cell is twice as large as the crystal's primitive cell. That folds the bands, so the next band can be the same one, brought from another wavevector.", "A check of the slopes at some points suggests that the interpolation makes the holes about 9% too heavy.", "The remaining notes are on the crystal's structure and ground state.", "Another structure of this formula, one from the Materials Project in space group P2_1/c, lies 7 meV per atom below the crystal."], "on_the_method": {"known_error": "We have no test on magnets or on bands as narrow as its holes', whose masses depend strongly on the functional and the U, and whose real carriers often hop as small polarons."}}, "run_times": {"this_property": ["r²SCAN+U single point with band energies, 5 runs (22 atoms, 144 k-points, spin-polarised): from 19 s (bands at 74 k-points) to 77 s (bands at 320 k-points) on 16 vCPUs (AMD EPYC), summing to 4.0 min.", "BoltzTraP2, band interpolation and Boltzmann transport (22 atoms, 20 bands, 596 irreducible k-points): 10 s on 4 vCPUs (AMD EPYC).", "Together these used 65 vCPU-minutes."]}}